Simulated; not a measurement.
{"formula": "Cs2LiCrI6", "space_group": "P-3m1", "property": "effective masses", "method": {"name": "r²SCAN+U+rVV10 without spin–orbit coupling or phonons, as the bare bands' conductivity masses, averaged over each edge's carriers at 300 K", "program": "The DFT code and BoltzTraP2 26.3.1", "known_error": "We have no test on magnets, whose masses depend strongly on the functional and the U."}, "notes": ["A carrier's mass is the harmonic mean over directions.", "The distance to the next band is the least at one k-point, among the states within 0.1 eV of the edge.", "The masses are averaged over magnetic domains.", "Spin–orbit coupling on its heavy atoms can change the masses markedly.", "The moments are held in their order, which a real crystal may have lost at 300 K. Another order, even of nearly the same energy, can halve or double a heavy mass.", "Values are capped at 50 mₑ. A heavier mass is only rough, and the interpolation's noise can make it far too light.", "These masses can depend strongly on the U, and with the same U two codes differed by a quarter in one of our tests. Real carriers in such a crystal may hop as small polarons, which are left out.", "The remaining notes are on the crystal's structure and ground state.", "In our tests on five chlorides and bromides, the gap in r²SCAN with a U was up to 1.5 eV too narrow.", "r²SCAN+U+rVV10 can choose the wrong magnetic order, or give one to a crystal that really has none."], "values": {"electron_mass_mₑ": 2.4, "electron_masses_by_direction_mₑ": {"in the ab plane": 1.6, "along c": "over 50"}, "electron_density_of_states_mass_mₑ": 5.0, "effective_density_of_conduction_states_at_300_K_per_cm3": 2.8e+20, "distance_to_the_next_conduction_band_of_its_spin_eV": 0.13, "hole_mass_mₑ": 1.0, "hole_masses_by_direction_mₑ": {"in the ab plane": 0.84, "along c": 1.6}, "hole_density_of_states_mass_mₑ": 0.98, "effective_density_of_valence_states_at_300_K_per_cm3": 2.4e+19, "distance_to_the_next_valence_band_of_its_spin_eV": 0.13}, "structure": {"cell": {"a": 8.036, "c": 6.849}, "sites": [["Cs", "2d", "1/3", "2/3", 0.2556], ["Li", "1a", 0, 0, 0], ["Cr", "1b", 0, 0, 0.5], ["I", "6i", 0.1626, 0.8374, 0.7326]], "relaxed_in": "r²SCAN+U+rVV10 (U = 1 eV on Cr)", "starting_structure": "a calculated one, made by putting other elements into a structure from the Materials Project or the Crystallography Open Database and relaxing it with the learned potential PET-OMat"}, "ground_state": {"method": "r²SCAN+U+rVV10", "program": "dft", "energy_above_hull_meV_per_atom": 0, "magnetic_order": "antiferromagnetic"}, "notes_on_the_results": {"notes": ["Electrons: 1.59 mₑ in the ab plane and 110 along c, with a harmonic mean of 2.37. Their density-of-states mass, with all bands and valleys, is 5.00 mₑ. At the edge's own wavevector, the next band of its spin lies 0.24 eV higher. Among the states within 0.1 eV of the edge, that vertical distance falls to about 0.13 eV.", "The magnetic cell is twice as large as the crystal's primitive cell. That folds the bands, so the next band can be the same one, brought from another wavevector."]}, "run_times": {"this_property": ["r²SCAN+U+rVV10 single point with band energies, 5 runs (20 atoms, 72 k-points, spin-polarised): from 31 s (bands at 24 k-points) to 3.6 min (bands at 320 k-points) on 16 vCPUs, summing to 11 min.", "BoltzTraP2, band interpolation and Boltzmann transport (20 atoms, 20 bands, 439 irreducible k-points): 4 s on 4 vCPUs (AMD EPYC).", "Together these used 3.0 vCPU-hours."]}}